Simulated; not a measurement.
{"formula": "Mn4CrF10", "space_group": "R-3m", "property": "a calculation that gave no result", "of": {"calculation": "magnetocrystalline anisotropy", "settings": {"functional": "r2SCAN", "self-consistent": false}}, "method": {"name": "magnetocrystalline anisotropy, for the crystal as relaxed in r²SCAN+U (U = 1.7 eV on Mn and 1 eV on Cr)", "program": "dft"}, "notes": ["The remaining notes are on the crystal's structure and ground state.", "In our tests on five chlorides and bromides, the gap in r²SCAN with a U was up to 1.5 eV too narrow. We have tested no fluoride, whose gap may be several eV too narrow.", "r²SCAN+U can choose the wrong magnetic order, or give one to a crystal that really has none."], "caution": "The crystal's structure or ground state is in some doubt; see the notes after the results.", "structure": {"cell": {"a": 3.746, "c": 42.846}, "sites": [["Mn", "6c", 0, 0, 0.2004], ["Mn", "6c", 0, 0, 0.3987], ["Cr", "3a", 0, 0, 0], ["F", "6c", 0, 0, 0.0479], ["F", "6c", 0, 0, 0.1495], ["F", "6c", 0, 0, 0.2514], ["F", "6c", 0, 0, 0.3496], ["F", "6c", 0, 0, 0.4496]], "relaxed_in": "r²SCAN+U (U = 1.7 eV on Mn and 1 eV on Cr)", "starting_structure": "a calculated one from the Alexandria database"}, "ground_state": {"method": "r²SCAN+U", "program": "dft", "energy_above_hull_meV_per_atom": 62, "magnetic_order": "antiferromagnetic"}, "notes_on_the_results": {"notes": ["The anisotropy is not settled, since the spins' response to spin–orbit coupling comes out unstable. An unstable response may be the method's fault, or the calculated collinear order may be no minimum.", "The remaining notes are on the crystal's structure and ground state.", "The lowest calculated mixture of competing phases rests on the fitted energy of Cr, with which that metal's compounds are usually off by 0.1 eV for each of its atoms, and seldom by over 0.3. Alloys and other metal-rich compounds of Cr are left out in r²SCAN+U, and one of them might lower the mixture.", "In its magnetic order, a distortion strains the crystal by up to 0.5% and shifts atoms by up to 0.01 Å, which is averaged out in the structure that is given."]}, "run_times": {"this_calculation": ["r²SCAN single point with force-theorem magnetic anisotropy, stopped by an error, 3 runs (30 atoms, 36 k-points, spin-polarised): 43 to 81 s each on 16 vCPUs (AMD EPYC), summing to 2.9 min."]}}